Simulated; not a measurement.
{"formula": "WFe4Al5", "space_group": "P4/mmm", "property": "plasma frequency and Fermi velocity", "method": {"name": "r²SCAN", "program": "The DFT code and BoltzTraP2 26.3.1", "known_error": "In our tests on 28 metals, its plasma frequencies missed the measured ones by 13% in the median and were mostly too high, most of all in the magnets Fe and FeSn, at 1.7 and 2.6 times the measured."}, "notes": ["BoltzTraP2 interpolated the bands from 420 irreducible k-points. The sums over the Fermi surface are at 300 K, without spin–orbit coupling. The plasma frequency is Drude's, unscreened. All electrons are taken to have one mean free path λ, which isn't calculated. Correlations that make electrons heavier are left out.", "These are the figures of the magnetic order that is given, and can change much with that order.", "The remaining notes are on the crystal's structure and ground state.", "r²SCAN puts the magnetic metals Cr, Fe and Co too low in energy beside many of their compounds, so one that has been made can seem unstable, most of all where that element is among its competing phases.", "r²SCAN can give a metal moments that are too large, or that the real one lacks, and can choose the wrong order."], "caution": "The crystal's structure or ground state is in some doubt; see the notes after the results.", "structure": {"cell": {"a": 2.651, "c": 18.884}, "sites": [["W", "1a", 0, 0, 0], ["Fe", "2g", 0, 0, 0.2083], ["Fe", "2g", 0, 0, 0.4026], ["Al", "1d", 0.5, 0.5, 0.5], ["Al", "2h", 0.5, 0.5, 0.1121], ["Al", "2h", 0.5, 0.5, 0.3051]], "relaxed_in": "r²SCAN", "starting_structure": "a calculated one from the Alexandria database"}, "values": {"plasma_frequency_eV": 3.19, "rms_fermi_velocity_1e5_m_per_s": 3.7, "resistivity_times_mean_free_path_1e-16_ohm_m2": 19.4, "lowest_plasma_frequency_eV": 2.76, "highest_plasma_frequency_eV": 3.38, "resistivity_times_mean_free_path_along_best_axis_1e-16_ohm_m2": 16.9, "resistivity_times_mean_free_path_along_worst_axis_1e-16_ohm_m2": 27.7}, "ground_state": {"method": "r²SCAN", "program": "dft", "energy_above_hull_meV_per_atom": 49, "magnetic_order": "antiferromagnetic"}, "notes_on_the_results": {"notes": ["The plasma frequency is 3.38 eV in the ab plane and 2.76 along c, with a root mean square of 3.19. On their own k-mesh, these sums have 0.38 states per eV and atom at the Fermi level.", "The resistivity times λ is 16.9 × 10⁻¹⁶ Ω m² in the ab plane and 27.7 along c, with a harmonic mean of 19.4.", "The remaining notes are on the crystal's structure and ground state.", "The crystal's relaxation moved far from the starting structure.", "Against the structure on which the magnetic orders were first compared, the lowest one's relaxation strains the crystal by up to 7.4% and shifts atoms by up to 0.09 Å."]}, "run_times": {"this_property": ["r²SCAN single point with band energies, 5 runs (10 atoms, 676 k-points, spin-polarised): from 21 s (bands at 84 k-points) to 46 s (bands at 320 k-points) on 16 vCPUs, summing to 2.5 min.", "BoltzTraP2, band interpolation and Boltzmann transport, 3 runs (10 atoms, 14 bands): from 7 s (84 irreducible k-points) to 10 s (420 irreducible k-points) on 4 vCPUs (AMD EPYC), summing to 24 s.", "Together these used 42 vCPU-minutes."]}}